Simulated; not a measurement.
{"formula": "AlN", "space_group": "F-43m", "property": "the optical frequencies, with the atoms that move in each", "method": {"name": "lattice dynamics at Γ, starting from the crystal as relaxed in vdW-DF-cx", "program": "VASP 6.6.1", "run_in": "vdW-DF-cx", "as_run": ["VASP calculated the vibrations at Γ from displacements in vdW-DF-cx, for the relaxed crystal."], "in_general": "The harmonic frequencies at the zone centre of the primitive cell are calculated in the ground state's own method and magnetic order, for a metal or an insulator. They leave out the longitudinal shift, anharmonicity and the rest of the zone, so they can't show that a crystal is stable. Against 15 or more crystals' measurements, r²SCAN's and HSE06's highest frequency was typically 2 or 3% off, more if soft. Our DFT code gives the force constants, or VASP the forces on displaced atoms, from which our own scripts take them. The scripts impose the crystal's symmetry and the acoustic sum rule, and find the modes."}, "notes": ["VASP calculated the vibrations at Γ from displacements in vdW-DF-cx, for the relaxed crystal."], "values": {"lowest_optical_vibration_at_Γ_in_cm⁻¹": 651, "highest_vibration_at_Γ_without_the_longitudinal_shift_in_cm⁻¹": 651}, "structure": {"cell": {"a": 4.388}, "sites": [["Al", "4a", 0, 0, 0], ["N", "4c", 0.25, 0.25, 0.25]], "relaxed_in": "vdW-DF-cx", "starting_structure": "a calculated one from the Materials Cloud three-dimensional crystals database, as copied in the data set Massive Atomic Diversity"}, "notes_on_the_results": {"notes": ["Optical vibrations at Γ in cm⁻¹: 651 (×3). Its kinetic energy is 66% N and 34% Al. In a polar crystal these are the transverse frequencies.", "Each element's frequency in cm⁻¹, if one of its atoms moved in every primitive cell, all in step, with the other atoms held, as a root mean square over sites and directions: Al 381 and N 528. That leaves out the forces between an atom and its own copies, the nearest 3.1 Å away, so an atom that moved alone could be far faster. The root mean square of all the frequencies at Γ, with the three acoustic ones as zero, is 461 cm⁻¹."]}, "run_times": {"this_calculation": ["VASP, vdW-DF-cx forces in one displaced cell for Γ phonons, 2 runs (2 atoms, 432 k-points): 9 to 10 s each on 16 vCPUs (AMD EPYC)."]}}